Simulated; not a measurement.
{"series": "Adatoms on Cu(100) with Mo in a quarter of its top layer", "what_changes": "the adatom", "about": "These values are gathered from the members' own records, and the series may have further members that aren't given here. A pair of members is compared in the methods that have both. The methods disagree on it if two put it in opposite orders, each by more than any stated margin, and it's otherwise too close to tell if one is within that margin. Signs are counted likewise. A percentage is null where the mean size is within the margin. Agreement between methods doesn't show that they're right.", "quantities": [{"quantity": "barrier for exchange with a surface atom, in eV", "methods_and_checks": ["Plane-wave PAW in the DFT code. Sites and paths were searched on a learned potential that was corrected to each member's first method, and were converged in every semilocal one, while any hybrid's values are single points. In an exchange the adatom takes a surface atom's place, and that atom becomes the adatom. On flat faces, mostly of metals, r²SCAN+rVV10's barriers have a median error of 26% against 87 measurements, which misses our mark of 20%. No strained, capped, alloyed or partly covered metal was among them."], "members": [{"member": "Co", "note": "Its own record lists a doubt, and the adatom is only metastable on the surface. A rearranged structure has an adsorption energy of -5.40 eV in PBEsol. In PBEsol, r²SCAN+rVV10 and RPBE its slab has a lower, reconstructed top layer, from which any adsorption energy counts.", "PBEsol": 0.371, "r²SCAN+rVV10": 0.371, "RPBE": 0.343}, {"member": "Cu", "PBEsol": 0.833, "r²SCAN+rVV10": 0.871, "RPBE": 0.695}, {"member": "Ru", "note": "Its own record lists a doubt.", "PBEsol": 0.831, "r²SCAN+rVV10": 0.884, "RPBE": 0.737}], "agreement": {"margin": 0.02, "all methods": {"on_each_member's_sign": {"agree": 3, "disagree": 0}, "on_each_pair's_order": {"agree": 2, "disagree": 0, "too_close_to_tell": 1}}, "r²SCAN+rVV10 against PBEsol": {"on_each_member's_sign": {"agree": 3, "disagree": 0}, "on_each_pair's_order": {"agree": 2, "disagree": 0, "too_close_to_tell": 1}, "mean_difference": 0.0303, "mean_absolute_difference_as_percent_of_the_mean_size": 4.5, "mean_absolute_difference_in_changes_between_members_as_percent_of_their_mean_size": 11.5}, "RPBE against PBEsol": {"on_each_member's_sign": {"agree": 3, "disagree": 0}, "on_each_pair's_order": {"agree": 2, "disagree": 0, "too_close_to_tell": 1}, "mean_difference": -0.0867, "mean_absolute_difference_as_percent_of_the_mean_size": 12.8, "mean_absolute_difference_in_changes_between_members_as_percent_of_their_mean_size": 23.8}}}, {"quantity": "adsorption energy, in eV", "methods_and_checks": ["Plane-wave PAW in the DFT code. Sites and paths were searched on a learned potential that was corrected to each member's first method, and were converged in every semilocal one, while any hybrid's values are single points. An adsorption energy is from the clean slab and the free atom, and is negative where the atom binds. Against 26 measured adsorption energies of metal atoms, nearly all on metals, r²SCAN+rVV10's median error is 26% (0.53 eV; always guessing the measured median gives 15%), and it binds too strongly in 21. That misses our mark of 10%."], "members": [{"member": "Co", "note": "Its own record lists a doubt, and the adatom is only metastable on the surface. A rearranged structure has an adsorption energy of -5.40 eV in PBEsol. In PBEsol, r²SCAN+rVV10 and RPBE its slab has a lower, reconstructed top layer, from which any adsorption energy counts.", "PBEsol": -4.959, "r²SCAN+rVV10": -3.908, "RPBE": -3.569}, {"member": "Cu", "PBEsol": -3.631, "r²SCAN+rVV10": -3.561, "RPBE": -2.718}, {"member": "Mo", "note": "Its own record lists a doubt.", "PBEsol": -5.66, "r²SCAN+rVV10": -4.228, "RPBE": -4.278}, {"member": "Ru", "note": "Its own record lists a doubt.", "PBEsol": -6.539, "r²SCAN+rVV10": -5.31, "RPBE": -5.013}, {"member": "W", "note": "Its own record lists a doubt, and the adatom is only metastable on the surface.", "PBEsol": -6.8, "r²SCAN+rVV10": -5.562, "RPBE": -5.362}], "agreement": {"margin": 0.02, "all methods": {"on_each_member's_sign": {"agree": 5, "disagree": 0}, "on_each_pair's_order": {"agree": 10, "disagree": 0}}, "r²SCAN+rVV10 against PBEsol": {"on_each_member's_sign": {"agree": 5, "disagree": 0}, "on_each_pair's_order": {"agree": 10, "disagree": 0}, "mean_difference": 1.0, "mean_absolute_difference_as_percent_of_the_mean_size": 18.2, "mean_absolute_difference_in_changes_between_members_as_percent_of_their_mean_size": 36.8}, "RPBE against PBEsol": {"on_each_member's_sign": {"agree": 5, "disagree": 0}, "on_each_pair's_order": {"agree": 10, "disagree": 0}, "mean_difference": 1.33, "mean_absolute_difference_as_percent_of_the_mean_size": 24.1, "mean_absolute_difference_in_changes_between_members_as_percent_of_their_mean_size": 16.2}}}, {"quantity": "barrier for hopping, in the easiest direction, in eV", "methods_and_checks": ["Plane-wave PAW in the DFT code. Sites and paths were searched on a learned potential that was corrected to each member's first method, and were converged in every semilocal one, while any hybrid's values are single points. A barrier for hopping is the highest saddle on the lowest route that was found from the adatom's lowest site to a copy of it, less that site's energy. On flat faces, mostly of metals, r²SCAN+rVV10's barriers have a median error of 26% against 87 measurements, which misses our mark of 20%. No strained, capped, alloyed or partly covered metal was among them."], "members": [{"member": "Cu", "PBEsol": 0.559, "r²SCAN+rVV10": 0.566, "RPBE": 0.421}, {"member": "Mo", "note": "Its own record lists a doubt.", "PBEsol": 1.038, "r²SCAN+rVV10": 1.097, "RPBE": 1.099}, {"member": "Ru", "note": "Its own record lists a doubt.", "PBEsol": 1.078, "r²SCAN+rVV10": 1.197, "RPBE": 1.158}, {"member": "W", "note": "Its own record lists a doubt, and the adatom is only metastable on the surface.", "PBEsol": 0.824, "r²SCAN+rVV10": 0.726, "RPBE": 0.828}], "agreement": {"margin": 0.02, "all methods": {"on_each_member's_sign": {"agree": 4, "disagree": 0}, "on_each_pair's_order": {"agree": 6, "disagree": 0}}, "r²SCAN+rVV10 against PBEsol": {"on_each_member's_sign": {"agree": 4, "disagree": 0}, "on_each_pair's_order": {"agree": 6, "disagree": 0}, "mean_difference": 0.0217, "mean_absolute_difference_as_percent_of_the_mean_size": 8.1, "mean_absolute_difference_in_changes_between_members_as_percent_of_their_mean_size": 39.7}, "RPBE against PBEsol": {"on_each_member's_sign": {"agree": 4, "disagree": 0}, "on_each_pair's_order": {"agree": 6, "disagree": 0}, "mean_difference": 0.00175, "mean_absolute_difference_as_percent_of_the_mean_size": 8.1, "mean_absolute_difference_in_changes_between_members_as_percent_of_their_mean_size": 40.1}}}]}